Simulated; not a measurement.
{"series": "Wet etching of Si(OH)₃–Si(OH)₃, with 3 further water molecules", "what_changes": "the etchant", "about": "These values are gathered from the members' own records, and the series may have further members that aren't given here. A pair of members is compared in the methods that have both. The methods disagree on it if two put it in opposite orders, each by more than any stated margin, and it's otherwise too close to tell if one is within that margin. Signs are counted likewise. A percentage is null where the mean size is within the margin. Agreement between methods doesn't show that they're right.", "quantities": [{"quantity": "the free-energy barrier at 25 °C, in kJ/mol, as the largest rise from the separate reactants, their complex or an intermediate", "methods_and_checks": ["Each cluster is a free molecule, whose name gives the bond that breaks after a dash, or as atoms 1 and 2 of its SMILES, and one step's rate isn't a film's etch rate. The functionals' values are def2-TZVPD single points by PySCF 2.15.1, in SMD water unless another continuum is named, on B3LYP-D4's structures, which a learned potential proposed, and with B3LYP-D4's vibrations. Any CCSD(T) is Psi4 1.11's DLPNO, with MP2's correction to the basis limit and ωB97M-V's solvation. The separate reactants are the cluster alone, and the etchant with its waters, each at 1 mol/L but for water, which is pure. Every method's barrier is along the path whose top is the lowest found by ωB97M-V, though it may start from a minimum beside that path, and every method's highest free energy is on that same path, which needn't be the lowest by the other methods. These calculations missed their check against measurements. ωB97M-V's barriers are 13 kJ/mol (17%) off on average for molecules in water, and order 49 of 53 clearly different pairs rightly, but its differences are about as far off as the measured ones are large. Against films' etch rates it's 27 kJ/mol (30%) off for Si, Ge and their compounds, and 44 (54%) too low for metals' oxides. It orders only 24 of 35 clear pairs of films rightly, and wrongly makes nitride faster than silica in dilute HF, and Ge slower than Si in H₂O₂.", {"for": ["OH⁻"], "about": "Water's own path also runs in such a bath, so a barrier above water's doesn't mean that this etchant slows the step."}, {"for": ["H₂O₂, as an oxidant", "HO₂⁻, as an oxidant", "peracetic acid, as an oxidant"], "about": "In our oxidations by peroxides, ωB97M-V is on average 14 kJ/mol (about 12% of the barrier) above CCSD(T) at 100 highest saddles whose O–O is over 1.7 Å, by up to 49, but on average level with it at 292 shorter ones. So a barrier with a long O–O is probably too high, and its choice between two mechanisms with unlike O–O lengths is unreliable."}, {"for": ["H₂O₂, as an oxidant", "HO₂⁻, as an oxidant", "peracetic acid, as an oxidant"], "about": "The products' complex is the lowest oxidised form that was found, which may lie further steps beyond the last saddle."}], "members": [{"member": "water", "note": "Associative.", "ωB97M-V": 107.5, "PBE0-D3(BJ)": 108.7, "r²SCAN-D4": 105.2, "LC-ωPBE-D3(BJ)": 123.9, "ωB97M-V in C-PCM": 115.9}, {"member": "OH⁻", "note": "Associative. Its record lists a doubt.", "ωB97M-V": 47.2, "PBE0-D3(BJ)": 62.5, "r²SCAN-D4": 64.6, "LC-ωPBE-D3(BJ)": 65.6, "ωB97M-V in C-PCM": 45.4}, {"member": "HF", "note": "Associative.", "ωB97M-V": 79.5, "PBE0-D3(BJ)": 83.3, "r²SCAN-D4": 79.8, "LC-ωPBE-D3(BJ)": 101.2, "ωB97M-V in C-PCM": 83.9}, {"member": "F⁻", "note": "Associative.", "ωB97M-V": 61.9, "PBE0-D3(BJ)": 77.6, "r²SCAN-D4": 77.0, "LC-ωPBE-D3(BJ)": 92.3, "ωB97M-V in C-PCM": 57.7}, {"member": "HF₂⁻", "note": "Associative.", "ωB97M-V": 75.7, "PBE0-D3(BJ)": 80.1, "r²SCAN-D4": 78.0, "LC-ωPBE-D3(BJ)": 103.6, "ωB97M-V in C-PCM": 67.5}, {"member": "H₂O₂, as an oxidant", "note": "Oxidation in several steps.", "ωB97M-V": 88.0, "PBE0-D3(BJ)": 73.1, "r²SCAN-D4": 58.2, "LC-ωPBE-D3(BJ)": 108.6, "ωB97M-V in C-PCM": 88.3}, {"member": "HO₂⁻, as an oxidant", "note": "Oxidation in several steps.", "ωB97M-V": 25.2, "PBE0-D3(BJ)": 28.8, "r²SCAN-D4": 23.3, "LC-ωPBE-D3(BJ)": 49.8, "ωB97M-V in C-PCM": 22.9}, {"member": "peracetic acid, as an oxidant", "note": "Oxidation in several steps.", "ωB97M-V": 87.4, "PBE0-D3(BJ)": 81.9, "r²SCAN-D4": 72.1, "LC-ωPBE-D3(BJ)": 97.0, "ωB97M-V in C-PCM": 90.1}], "agreement": {"margin": 4.0, "all methods": {"on_each_member's_sign": {"agree": 8, "disagree": 0}, "on_each_pair's_order": {"agree": 17, "disagree": 8, "too_close_to_tell": 3}}, "PBE0-D3(BJ) against ωB97M-V": {"on_each_member's_sign": {"agree": 8, "disagree": 0}, "on_each_pair's_order": {"agree": 20, "disagree": 3, "too_close_to_tell": 5}, "mean_difference": 2.95, "mean_absolute_difference_as_percent_of_the_mean_size": 11.3, "mean_absolute_difference_in_changes_between_members_as_percent_of_their_mean_size": 38.1}, "r²SCAN-D4 against ωB97M-V": {"on_each_member's_sign": {"agree": 8, "disagree": 0}, "on_each_pair's_order": {"agree": 17, "disagree": 7, "too_close_to_tell": 4}, "mean_difference": -1.78, "mean_absolute_difference_as_percent_of_the_mean_size": 14.7, "mean_absolute_difference_in_changes_between_members_as_percent_of_their_mean_size": 57.9}, "LC-ωPBE-D3(BJ) against ωB97M-V": {"on_each_member's_sign": {"agree": 8, "disagree": 0}, "on_each_pair's_order": {"agree": 24, "disagree": 2, "too_close_to_tell": 2}, "mean_difference": 21.2, "mean_absolute_difference_as_percent_of_the_mean_size": 29.6, "mean_absolute_difference_in_changes_between_members_as_percent_of_their_mean_size": 25.9}, "ωB97M-V in C-PCM against ωB97M-V": {"on_each_member's_sign": {"agree": 8, "disagree": 0}, "on_each_pair's_order": {"agree": 26, "disagree": 0, "too_close_to_tell": 2}, "mean_difference": -0.0875, "mean_absolute_difference_as_percent_of_the_mean_size": 5.6, "mean_absolute_difference_in_changes_between_members_as_percent_of_their_mean_size": 20.5}}}, {"quantity": "the path's highest free energy above the separate reactants at 25 °C, in kJ/mol", "methods_and_checks": ["Each cluster is a free molecule, whose name gives the bond that breaks after a dash, or as atoms 1 and 2 of its SMILES, and one step's rate isn't a film's etch rate. The functionals' values are def2-TZVPD single points by PySCF 2.15.1, in SMD water unless another continuum is named, on B3LYP-D4's structures, which a learned potential proposed, and with B3LYP-D4's vibrations. Any CCSD(T) is Psi4 1.11's DLPNO, with MP2's correction to the basis limit and ωB97M-V's solvation. The separate reactants are the cluster alone, and the etchant with its waters, each at 1 mol/L but for water, which is pure. Every method's barrier is along the path whose top is the lowest found by ωB97M-V, though it may start from a minimum beside that path, and every method's highest free energy is on that same path, which needn't be the lowest by the other methods. These calculations missed their check against measurements. ωB97M-V's barriers are 13 kJ/mol (17%) off on average for molecules in water, and order 49 of 53 clearly different pairs rightly, but its differences are about as far off as the measured ones are large. Against films' etch rates it's 27 kJ/mol (30%) off for Si, Ge and their compounds, and 44 (54%) too low for metals' oxides. It orders only 24 of 35 clear pairs of films rightly, and wrongly makes nitride faster than silica in dilute HF, and Ge slower than Si in H₂O₂.", {"for": ["OH⁻"], "about": "Water's own path also runs in such a bath, so a barrier above water's doesn't mean that this etchant slows the step."}, {"for": ["H₂O₂, as an oxidant", "HO₂⁻, as an oxidant", "peracetic acid, as an oxidant"], "about": "In our oxidations by peroxides, ωB97M-V is on average 14 kJ/mol (about 12% of the barrier) above CCSD(T) at 100 highest saddles whose O–O is over 1.7 Å, by up to 49, but on average level with it at 292 shorter ones. So a barrier with a long O–O is probably too high, and its choice between two mechanisms with unlike O–O lengths is unreliable."}, {"for": ["H₂O₂, as an oxidant", "HO₂⁻, as an oxidant", "peracetic acid, as an oxidant"], "about": "The products' complex is the lowest oxidised form that was found, which may lie further steps beyond the last saddle."}], "members": [{"member": "water", "ωB97M-V": 107.5, "PBE0-D3(BJ)": 108.7, "r²SCAN-D4": 105.2, "LC-ωPBE-D3(BJ)": 123.9, "ωB97M-V in C-PCM": 115.9}, {"member": "OH⁻", "ωB97M-V": 27.5, "PBE0-D3(BJ)": 39.9, "r²SCAN-D4": 37.2, "LC-ωPBE-D3(BJ)": 53.6, "ωB97M-V in C-PCM": 20.2}, {"member": "HF", "ωB97M-V": 79.5, "PBE0-D3(BJ)": 83.3, "r²SCAN-D4": 79.8, "LC-ωPBE-D3(BJ)": 101.2, "ωB97M-V in C-PCM": 83.9}, {"member": "F⁻", "ωB97M-V": 61.9, "PBE0-D3(BJ)": 71.2, "r²SCAN-D4": 65.0, "LC-ωPBE-D3(BJ)": 92.3, "ωB97M-V in C-PCM": 52.0}, {"member": "HF₂⁻", "ωB97M-V": 75.7, "PBE0-D3(BJ)": 80.1, "r²SCAN-D4": 73.1, "LC-ωPBE-D3(BJ)": 103.6, "ωB97M-V in C-PCM": 67.5}, {"member": "H₂O₂, as an oxidant", "ωB97M-V": 88.0, "PBE0-D3(BJ)": 73.1, "r²SCAN-D4": 58.2, "LC-ωPBE-D3(BJ)": 108.6, "ωB97M-V in C-PCM": 88.3}, {"member": "HO₂⁻, as an oxidant", "ωB97M-V": 23.8, "PBE0-D3(BJ)": 20.9, "r²SCAN-D4": 10.7, "LC-ωPBE-D3(BJ)": 49.8, "ωB97M-V in C-PCM": 14.2}, {"member": "peracetic acid, as an oxidant", "ωB97M-V": 87.4, "PBE0-D3(BJ)": 81.9, "r²SCAN-D4": 72.1, "LC-ωPBE-D3(BJ)": 97.0, "ωB97M-V in C-PCM": 90.1}], "agreement": {"margin": 4.0, "all methods": {"on_each_member's_sign": {"agree": 8, "disagree": 0}, "on_each_pair's_order": {"agree": 20, "disagree": 6, "too_close_to_tell": 2}}, "PBE0-D3(BJ) against ωB97M-V": {"on_each_member's_sign": {"agree": 8, "disagree": 0}, "on_each_pair's_order": {"agree": 20, "disagree": 2, "too_close_to_tell": 6}, "mean_difference": 0.975, "mean_absolute_difference_as_percent_of_the_mean_size": 9.9, "mean_absolute_difference_in_changes_between_members_as_percent_of_their_mean_size": 29.9}, "r²SCAN-D4 against ωB97M-V": {"on_each_member's_sign": {"agree": 8, "disagree": 0}, "on_each_pair's_order": {"agree": 20, "disagree": 4, "too_close_to_tell": 4}, "mean_difference": -6.25, "mean_absolute_difference_as_percent_of_the_mean_size": 13.8, "mean_absolute_difference_in_changes_between_members_as_percent_of_their_mean_size": 42.2}, "LC-ωPBE-D3(BJ) against ωB97M-V": {"on_each_member's_sign": {"agree": 8, "disagree": 0}, "on_each_pair's_order": {"agree": 23, "disagree": 2, "too_close_to_tell": 3}, "mean_difference": 22.3, "mean_absolute_difference_as_percent_of_the_mean_size": 32.4, "mean_absolute_difference_in_changes_between_members_as_percent_of_their_mean_size": 23.1}, "ωB97M-V in C-PCM against ωB97M-V": {"on_each_member's_sign": {"agree": 8, "disagree": 0}, "on_each_pair's_order": {"agree": 25, "disagree": 0, "too_close_to_tell": 3}, "mean_difference": -2.4, "mean_absolute_difference_as_percent_of_the_mean_size": 9.2, "mean_absolute_difference_in_changes_between_members_as_percent_of_their_mean_size": 24.6}}}, {"quantity": "the free energy of the whole reaction with the neutral reagent, between separate molecules with no explicit water at 25 °C, in kJ/mol", "methods_and_checks": ["Each cluster is a free molecule, whose name gives the bond that breaks after a dash, or as atoms 1 and 2 of its SMILES, and one step's rate isn't a film's etch rate. The functionals' values are def2-TZVPD single points by PySCF 2.15.1, in SMD water unless another continuum is named, on B3LYP-D4's structures, which a learned potential proposed, and with B3LYP-D4's vibrations. Any CCSD(T) is Psi4 1.11's DLPNO, with MP2's correction to the basis limit and ωB97M-V's solvation. The separate reactants are the cluster alone, and the etchant with its waters, each at 1 mol/L but for water, which is pure.", "Against eight measured equilibria, ωB97M-V's net reactions are 28 kJ/mol (109%) too favourable for the four in which HF replaces a borate's OH, and 6 (47%) off on average for the rest.", {"for": ["HF"], "about": "Against the NBS tables (Wagman et al., J. Phys. Chem. Ref. Data 11, Suppl. 2, 1982), ωB97M-V in SMD hydrates a lone HF 14 kJ/mol (43%) too weakly, and a water 4 kJ/mol (16%) too strongly, which by itself makes the side with HF too high."}], "members": [{"member": "water", "ωB97M-V": -143.4, "PBE0-D3(BJ)": -124.2, "r²SCAN-D4": -137.9, "LC-ωPBE-D3(BJ)": -128.9, "CCSD(T)": -141.4, "ωB97M-V in C-PCM": -147.3}, {"member": "HF", "ωB97M-V": -177.5, "PBE0-D3(BJ)": -157.0, "r²SCAN-D4": -174.2, "LC-ωPBE-D3(BJ)": -162.0, "CCSD(T)": -176.5, "ωB97M-V in C-PCM": -179.1}, {"member": "H₂O₂, as an oxidant", "ωB97M-V": -589.3, "PBE0-D3(BJ)": -564.5, "r²SCAN-D4": -581.9, "LC-ωPBE-D3(BJ)": -577.4, "CCSD(T)": -601.1, "ωB97M-V in C-PCM": -591.5}, {"member": "peracetic acid, as an oxidant", "ωB97M-V": -592.6, "PBE0-D3(BJ)": -565.5, "r²SCAN-D4": -575.7, "LC-ωPBE-D3(BJ)": -581.8, "CCSD(T)": -601.7, "ωB97M-V in C-PCM": -592.9}], "agreement": {"margin": 4.0, "all methods": {"on_each_member's_sign": {"agree": 4, "disagree": 0}, "on_each_pair's_order": {"agree": 5, "disagree": 1}}, "PBE0-D3(BJ) against ωB97M-V": {"on_each_member's_sign": {"agree": 4, "disagree": 0}, "on_each_pair's_order": {"agree": 5, "disagree": 0, "too_close_to_tell": 1}, "mean_difference": 22.9, "mean_absolute_difference_as_percent_of_the_mean_size": 6.1, "mean_absolute_difference_in_changes_between_members_as_percent_of_their_mean_size": 1.6}, "r²SCAN-D4 against ωB97M-V": {"on_each_member's_sign": {"agree": 4, "disagree": 0}, "on_each_pair's_order": {"agree": 5, "disagree": 0, "too_close_to_tell": 1}, "mean_difference": 8.27, "mean_absolute_difference_as_percent_of_the_mean_size": 2.2, "mean_absolute_difference_in_changes_between_members_as_percent_of_their_mean_size": 2.4}, "LC-ωPBE-D3(BJ) against ωB97M-V": {"on_each_member's_sign": {"agree": 4, "disagree": 0}, "on_each_pair's_order": {"agree": 5, "disagree": 0, "too_close_to_tell": 1}, "mean_difference": 13.2, "mean_absolute_difference_as_percent_of_the_mean_size": 3.5, "mean_absolute_difference_in_changes_between_members_as_percent_of_their_mean_size": 0.9}, "CCSD(T) against ωB97M-V": {"on_each_member's_sign": {"agree": 4, "disagree": 0}, "on_each_pair's_order": {"agree": 5, "disagree": 0, "too_close_to_tell": 1}, "mean_difference": -4.48, "mean_absolute_difference_as_percent_of_the_mean_size": 1.6, "mean_absolute_difference_in_changes_between_members_as_percent_of_their_mean_size": 2.9}, "ωB97M-V in C-PCM against ωB97M-V": {"on_each_member's_sign": {"agree": 4, "disagree": 0}, "on_each_pair's_order": {"agree": 5, "disagree": 0, "too_close_to_tell": 1}, "mean_difference": -2.0, "mean_absolute_difference_as_percent_of_the_mean_size": 0.5, "mean_absolute_difference_in_changes_between_members_as_percent_of_their_mean_size": 0.6}}}]}